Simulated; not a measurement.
{"formula": "Mg4P6N12S", "space_group": "I-43m", "property": "second-order optical susceptibility", "method": {"name": "r²SCAN perturbation theory to third order, for the electrons at low frequency with the ions held", "program": "The DFT code, with our own scripts for the figures over directions", "known_error": "In our tests on 17 crystals with gaps over 1.5 eV in r²SCAN, a main entry was typically 15% from the one measured with infrared light and at worst 3 times it, in NaNO₂, and small entries were far rougher."}, "notes": ["The response has local fields but no excitons, and keeps r²SCAN's own gap, which is about 5.6 eV on its k-mesh, though a mesh can miss the band edges.", "d is half of χ⁽²⁾, in Voigt's notation with x, y and z along a, b and c. Symmetry, and Kleinman's at low frequency, gives the entries that aren't listed, and all change sign in the inverted crystal.", "A powder's d is Kurtz and Perry's root mean square over orientations, which ignores phase matching. The largest d is a size, without its sign.", "A direction in square brackets is a lattice vector's.", "The remaining notes are on the crystal's structure and ground state.", "The gap in r²SCAN is typically 20 to 30% too narrow, by our tests."], "structure": {"cell": {"a": 8.285}, "sites": [["Mg", "8c", 0.1713, 0.1713, 0.1713], ["P", "12d", 0.25, 0.5, 0], ["N", "24g", 0.1428, 0.1428, 0.4173], ["S", "2a", 0, 0, 0]], "relaxed_in": "r²SCAN", "starting_structure": "a measured one from the Crystallography Open Database"}, "values": {"powder_d_pm_per_V": 2.18, "largest_d_with_pump_and_harmonic_polarised_alike_pm_per_V": 2.98, "light_polarised_for_that_d": "along [111]", "d_pm_per_V": {"d14": 2.58}, "refractive_index": 1.921, "miller_ratio_pm_per_V": 0.112}, "ground_state": {"method": "r²SCAN", "program": "dft", "energy_above_hull_meV_per_atom": 0, "magnetic_order": "none"}, "notes_on_the_results": {"notes": ["Miller's ratio is the powder's d over the cube of the mean linear susceptibility. The run bounds its own numerical error at 0.01 pm/V in an entry of d."]}, "run_times": {"this_property": ["r²SCAN DFPT Raman tensors and χ⁽²⁾ with their ground state (23 atoms, 3×3×3 k-mesh, further k-points of its own for the field's response): 26 s on 16 vCPUs (AMD EPYC)."]}}